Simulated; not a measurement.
{"formula": "TaMnRh2", "space_group": "I4/mmm", "property": "Bader charges", "method": {"name": "r²SCAN, with Bader's analysis of the density", "program": "our DFT code", "known_error": "In our tests on over 100 crystals, our DFT code's and VASP's mean charges of an element differed by 0.01 e in the median, and by about 0.3 e at most, in perchlorates, where our DFT code's match a calculation with all the electrons."}, "notes": ["A Bader charge is not an oxidation state: in a salt it's usually smaller, and in an alloy it also counts how the atoms share the space.", "Our own script averages the atoms' charges, and gives any maximum of the density on a bond between two like atoms of a non-metal or metalloid to those atoms.", "Electrons between the atoms, as in an electride, count as an atom's unless the density has a maximum there.", "The values leave out spin–orbit coupling.", "The remaining notes are on the crystal's structure and ground state.", "r²SCAN can give a metal moments that are too large, or that the real one lacks, and can choose the wrong order."], "structure": {"cell": {"a": 4.136, "c": 6.96}, "sites": [["Ta", "2a", 0, 0, 0], ["Mn", "2b", 0, 0, 0.5], ["Rh", "4d", 0, 0.5, 0.25]], "relaxed_in": "r²SCAN", "starting_structure": "a calculated one from the Alexandria database"}, "values": {"mean_charges_e": {"Ta": 1.41, "Mn": 0.71, "Rh": -1.06}, "mean_basin_volumes_Å3": {"Ta": 13.2, "Mn": 10.8, "Rh": 17.8}}, "ground_state": {"method": "r²SCAN", "program": "our DFT code", "energy_above_hull_meV_per_atom": 0, "magnetic_order": "antiferromagnetic"}, "run_times": {"this_property": ["Our DFT code, r²SCAN single point with Bader charges (16 atoms, 864 k-points, spin-polarised): 2.3 min on 16 vCPUs (Intel Xeon)."]}}